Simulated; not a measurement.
{"material": "Al0.75Sc0.25N with Lu on 8.33% of the cation sites, stress-free", "series": ["Wurtzites with 4 Lu on cation sites, in a cell of 48 formula units, stress-free: the host changes", "Al0.75Sc0.25N with 4 X on cation sites, in a cell of 48 formula units, stress-free: the element X changes", "Al0.75Sc0.25N with n Lu on cation sites, in a cell of 48 formula units, stress-free: the number n changes"], "method": "Plane-wave PAW DFT in our DFT code, with static nuclei, in a neutral periodic cell of 48 formula units, Al32Sc12Lu4N48. Structures were searched with the learned potential PET-MAD, which also proposed the steps, and relaxed on r²SCAN+rVV10's forces at the k-point (¼, ¼, ¼). Values in r²SCAN, PBEsol and LDA are each relaxed again in that functional, on its own lattice, and HSE06's are single points on the r²SCAN+rVV10 structures. Energies, gaps and charges are taken on four k-points that include Γ, after a search for lower electronic states, which also tries spin in the main method, and in the others if the gap is narrow. A gap is between the last filled and the first empty level there, a defect's included. The smooth cutoff is centred at 570 eV, or 510 eV in HSE06. The cell's size and c/a are free, and it keeps its hexagonal shape. The cations are in one fixed quasi-random arrangement. Coordinations are Hoppe's effective ones, with their weighted bond lengths. The dopants' and vacancies' sites aren't searched again in the reversed state, so it can differ in energy. Uniform reversal is a climbing elastic band on which the columns of atoms along c are held in step. The atoms are otherwise free. A barrier is its top over the starting state. That top wasn't tested for a second unstable direction, so a lower way may lie beside it. The polarisation is half the charge that a reversal moves along c, by Berry phases. Those phases, and the images' and the reversed state's energies, are at (¼, ¼, ¼). The steepest slope is the field along c at which the band's own path would run downhill throughout. Nothing is relaxed in a field, so it only estimates the intrinsic coercive field. Real films switch by nuclei and moving walls, at lower fields. The free path holds no atoms, and its barrier depends on the cell's size. It was searched with PET-MAD, on which its way between the saddles rests. The other methods have only the saddle that is highest in the main one.", "known_errors": ["The checks against measurements give mean differences, for r²SCAN+rVV10 unless another method is named. Our marks were set beforehand. A value's is in brackets, and changes between compositions or stresses have to be within 50% of their size, with 80% going the right way.", "The polarisation, against the remanent one of AlScN, AlBN, AlYN, AlGdN, GaScN and ZnMgO films: 7% off on 15 values (mark 10%); the changes are 37% off; 6 of 6 go the right way. This met our marks.", "The steepest slope of a uniform reversal's energy against its polarisation, in stress-free cells, against alloy films' coercive fields: 4.0 times as large on 9 values (mark 50%). This missed our marks. In clamped AlScN it's 6 times. Films switch by nuclei and moving walls.", "That slope's relative changes, against those of coercive fields: the changes are 39% off; 12 of 14 go the right way. This met our marks.", "Barriers have no measured values. Other dopants weren't checked, nor the effects of vacancies.", "VASP's r²SCAN+rVV10 differs by 1% on 6 barriers (of 228 meV per formula unit on average).", "In undoped crystals, on 24 barriers (of 409 meV per formula unit on average), the differences from the RPA are 3% for r²SCAN+rVV10, 4% for r²SCAN, 8% for PBEsol, 4% for LDA and 2% for HSE06.", "The free path is searched twice, the second time harder, and the lower sound one is kept. ", "Our DFT code warns that the Berry phases' mesh is coarse, but 2×2×4 k-points changed 7 polarisations by 0.2% at most.", "Another quasi-random arrangement of the dopants changed 12 uniform barriers by 4% on average, and 19 meV per formula unit at most."], "starting_state": {"r²SCAN+rVV10": {"a_A": 3.275, "c_A": 5.019, "c_over_a": 1.533, "mean_u": 0.395, "least_and_most_buckling_of_a_column_A": [0.31, 0.64], "volume_per_cation_site_A3": 23.31, "by_element": {"Al": {"coordination": 4.0, "bond_A": 1.908, "bader_charge_e": 2.49}, "Lu": {"coordination": 4.0, "bond_A": 2.15, "bader_charge_e": 1.92}, "Sc": {"coordination": 4.0, "bond_A": 2.083, "bader_charge_e": 1.88}, "N": {"coordination": 3.7, "bond_A": 1.949, "bader_charge_e": -2.29}}}, "gap_eV": {"r²SCAN+rVV10": 3.74, "HSE06": 4.65}}, "uniform_reversal": {"by the layered hexagonal structure": {"motion": "Each buckled layer flattens, and buckles the other way.", "barrier_meV_per_formula_unit": {"r²SCAN+rVV10": 110.1, "r²SCAN": 119.7, "PBEsol": 77.5, "LDA": 71.9, "HSE06": 110.0}, "polarisation_uC_per_cm2": {"r²SCAN+rVV10": 109.7, "r²SCAN": 110.3, "PBEsol": 108.0, "LDA": 108.6}, "steepest_slope_as_a_field_there_and_back_MV_per_cm": {"r²SCAN+rVV10": [15.6, 13.9], "r²SCAN": [16.7, 15.1], "PBEsol": [11.7, 10.5], "LDA": [11.3, 10.0]}, "reversed_state's_energy_meV_per_formula_unit": {"r²SCAN+rVV10": 12.6, "r²SCAN": 12.3, "PBEsol": 11.0, "LDA": 11.7}, "r²SCAN+rVV10": {"anions'_mean_travel_against_the_cations_A": 1.058, "effective_charge_of_an_anion_over_that_travel_e": -3.01, "images": {"charge_switched_uC_per_cm2": [0.0, 7.2, 18.0, 33.6, 55.9, 86.2, 113.2, 135.9, 164.7, 186.1, 201.4, 211.9, 219.3], "energy_meV_per_formula_unit": [0.0, 7.0, 29.3, 63.3, 95.9, 108.1, 107.5, 109.5, 97.6, 68.6, 38.7, 19.2, 12.6], "largest_force_left_eV_per_A": 0.03}}, "top": {"r²SCAN+rVV10": {"a_A": 3.428, "c_A": 4.381, "c_over_a": 1.278, "mean_u": 0.5235, "least_and_most_buckling_of_a_column_A": [-0.12, -0.06], "volume_per_cation_site_A3": 22.29, "by_element": {"Al": {"coordination": 4.3, "bond_A": 1.961, "bader_charge_e": 2.51}, "Lu": {"coordination": 4.8, "bond_A": 2.175, "bader_charge_e": 1.92}, "Sc": {"coordination": 4.7, "bond_A": 2.11, "bader_charge_e": 1.88}, "N": {"coordination": 4.3, "bond_A": 2.004, "bader_charge_e": -2.3}}}, "gap_eV": {"r²SCAN+rVV10": 2.06, "HSE06": 2.9}}}}, "lowest_free_path_found": {"search": "PET-MAD relaxed 10 paths, towards 1 reversed state. The one that was kept, by its r²SCAN+rVV10 top, began as the route by the layered hexagonal structure, taken by single columns. It has 20 high summits in PET-MAD, of which r²SCAN+rVV10 refined 1.", "barrier_meV_per_formula_unit": {"r²SCAN+rVV10": 67.0, "r²SCAN": 64.9, "PBEsol": 62.0, "LDA": 63.8, "HSE06": 62.4}, "r²SCAN+rVV10": {"barrier_eV_per_cell": 3.22, "barrier_over_the_lowest_uniform_one": 0.61, "columns_at_the_top": {"under a fifth of the way": 10, "on their way": 1, "over four fifths of the way": 13}}, "top": {"r²SCAN+rVV10": {"a_A": 3.303, "c_A": 4.98, "c_over_a": 1.508, "mean_u": 0.5156, "least_and_most_buckling_of_a_column_A": [-0.61, 0.61], "volume_per_cation_site_A3": 23.53, "by_element": {"Al": {"coordination": 3.9, "bond_A": 1.905, "bader_charge_e": 2.49}, "Lu": {"coordination": 4.2, "bond_A": 2.168, "bader_charge_e": 1.94}, "Sc": {"coordination": 4.0, "bond_A": 2.085, "bader_charge_e": 1.89}, "N": {"coordination": 3.7, "bond_A": 1.947, "bader_charge_e": -2.29}}}, "gap_eV": {"r²SCAN+rVV10": 3.08, "HSE06": 3.94}}}, "changes": {"from": "AlN with Sc on 25% of the cation sites, stress-free", "the barrier to uniform reversal by the layered hexagonal structure, in meV per formula unit": {"r²SCAN+rVV10": -7.3, "r²SCAN": -7.1, "PBEsol": -7.9, "LDA": -7.9, "HSE06": -5.3, "methods_agree_on_the_sign": "yes"}, "the barrier on the lowest free path found, in meV per formula unit": {"r²SCAN+rVV10": -8.2, "r²SCAN": -8.3, "PBEsol": -9.4, "LDA": -9.6, "HSE06": -9.9, "methods_agree_on_the_sign": "yes"}, "the polarisation that reverses by the layered hexagonal structure, in μC/cm²": {"r²SCAN+rVV10": -7.2, "r²SCAN": -7.0, "PBEsol": -7.6, "LDA": -8.0, "methods_agree_on_the_sign": "yes"}}, "r²SCAN+rVV10_structure_at_the_top_by_the_layered_hexagonal_structure": {"cell_A": [[10.284, 0.0, 0.0], [0.0, 11.875, 0.0], [0.0, 0.0, 8.762]], "fractional_positions": {"Al": "0.9975 0.0014 0.9677; 0.1580 0.2440 0.9786; 0.9997 0.1591 0.2231; 0.1675 0.4087 0.2137; 0.9968 0.9991 0.4667; 0.1610 0.2464 0.4572; 0.9979 0.1545 0.7119; 0.9992 0.4980 0.9742; 0.1607 0.9229 0.2220; 0.9993 0.4966 0.4609; 0.1629 0.7552 0.4688; 0.9933 0.6719 0.7113; 0.1583 0.9181 0.7116; 0.3313 0.1696 0.2169; 0.4986 0.4123 0.2200; 0.5054 0.2472 0.4619; 0.3332 0.4993 0.9701; 0.5042 0.7564 0.9601; 0.5012 0.9229 0.2208; 0.5026 0.7584 0.4743; 0.5049 0.9200 0.7137; 0.8421 0.2388 0.9653; 0.6713 0.1617 0.2268; 0.6700 0.9990 0.4644; 0.8359 0.2375 0.4694; 0.6712 0.1574 0.7091; 0.8330 0.7577 0.9571; 0.8362 0.9239 0.2241; 0.6679 0.5025 0.4610; 0.8320 0.7590 0.4781; 0.6698 0.6778 0.7081; 0.8349 0.9209 0.7107", "Lu": "0.1603 0.4119 0.7251; 0.9945 0.6695 0.2261; 0.8335 0.4104 0.7157; 0.6701 0.5103 0.9754", "Sc": "0.1581 0.7533 0.9646; 0.3275 0.9981 0.9713; 0.5064 0.2476 0.9767; 0.3321 0.9991 0.4666; 0.3309 0.1666 0.7186; 0.5066 0.4154 0.7143; 0.3372 0.6717 0.2186; 0.3317 0.4965 0.4631; 0.3357 0.6745 0.7172; 0.6733 0.9964 0.9723; 0.8360 0.4013 0.2229; 0.6647 0.6811 0.2297", "N": "0.9991 0.0002 0.2340; 0.1629 0.2448 0.2249; 0.0036 0.1609 0.4750; 0.1545 0.4069 0.4700; 0.9979 0.9969 0.7266; 0.1496 0.2333 0.7377; 0.9989 0.1605 0.9865; 0.1650 0.4152 0.9879; 0.0101 0.4885 0.2299; 0.1693 0.7653 0.2348; 0.9982 0.6652 0.4855; 0.1529 0.9151 0.4778; 0.9965 0.5168 0.7328; 0.1520 0.7584 0.7228; 0.9811 0.6618 0.9715; 0.1516 0.9229 0.9829; 0.3316 0.0040 0.2286; 0.5034 0.2457 0.2342; 0.3318 0.1794 0.4721; 0.5115 0.4100 0.4709; 0.3310 0.9880 0.7255; 0.5166 0.2403 0.7261; 0.3233 0.1733 0.9866; 0.4901 0.4196 0.9868; 0.3320 0.4884 0.2249; 0.4977 0.7681 0.2393; 0.3329 0.6784 0.4785; 0.5116 0.9185 0.4793; 0.3376 0.5022 0.7333; 0.5131 0.7616 0.7221; 0.3448 0.6661 0.9766; 0.4988 0.9112 0.9824; 0.6677 0.0000 0.2346; 0.8365 0.2297 0.2416; 0.6670 0.1618 0.4738; 0.8340 0.4122 0.4713; 0.6689 0.9978 0.7238; 0.8356 0.2249 0.7207; 0.6835 0.1682 0.9884; 0.8486 0.4005 0.9814; 0.6588 0.4991 0.2366; 0.8286 0.7710 0.2449; 0.6668 0.6709 0.4823; 0.8337 0.9234 0.4816; 0.6662 0.5189 0.7208; 0.8330 0.7587 0.7161; 0.6691 0.6917 0.9757; 0.8478 0.9131 0.9801"}}, "run_times": ["one route's r²SCAN+rVV10 relaxations and elastic bands in our DFT code, with starts and steps from PET-MAD (96 atoms): 1,236 s on 8 vCPUs (Intel Xeon).", "a search for paths with PET-MAD, and its r²SCAN+rVV10 saddles in our DFT code, 2 runs (96 atoms): 4,402 to 7,670 s each on 8 vCPUs (Intel Xeon).", "r²SCAN+rVV10 single points in our DFT code, with a search for lower electronic states and Bader charges (96 atoms): 1,466 s on 8 vCPUs (Intel Xeon).", "the phases, bands and saddle relaxed again in r²SCAN, in our DFT code, with steps from PET-MAD (96 atoms): 706 s on 8 vCPUs (Intel Xeon).", "r²SCAN single points in our DFT code, with a search for lower electronic states (96 atoms): 774 s on 8 vCPUs (Intel Xeon).", "the phases, bands and saddle relaxed again in PBEsol, in our DFT code, with steps from PET-MAD (96 atoms): 425 s on 8 vCPUs (AMD EPYC).", "PBEsol single points in our DFT code, with a search for lower electronic states (96 atoms): 108 s on 8 vCPUs (Intel Xeon).", "the phases, bands and saddle relaxed again in LDA, in our DFT code, with steps from PET-MAD (96 atoms): 495 s on 8 vCPUs (Intel Xeon).", "LDA single points in our DFT code, with a search for lower electronic states (96 atoms): 193 s on 8 vCPUs (Intel Xeon).", "HSE06 single points in our DFT code, with a search for lower electronic states (96 atoms): 41 s on one H100.", "r²SCAN+rVV10 single points in our DFT code, with a search for lower electronic states and Berry phases (96 atoms): 1,152 s on 8 vCPUs (Intel Xeon).", "r²SCAN single points in our DFT code, with a search for lower electronic states and Berry phases (96 atoms): 1,023 s on 8 vCPUs (Intel Xeon).", "PBEsol single points in our DFT code, with a search for lower electronic states and Berry phases (96 atoms): 146 s on 8 vCPUs (Intel Xeon).", "LDA single points in our DFT code, with a search for lower electronic states and Berry phases (96 atoms): 164 s on 8 vCPUs (Intel Xeon)."]}